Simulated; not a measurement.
{"formula": "TlMnRuO6", "space_group": "P312", "property": "Bader charges", "method": {"name": "r²SCAN, with Bader's analysis of the density", "program": "our DFT code", "known_error": "In our tests on over 100 crystals, our DFT code's and VASP's mean charges of an element differed by 0.01 e in the median, and by about 0.3 e at most, in perchlorates, where our DFT code's match a calculation with all the electrons."}, "notes": ["A Bader charge is not an oxidation state: in a salt it's usually smaller, and in an alloy it also counts how the atoms share the space.", "Our own script averages the atoms' charges, and gives any maximum of the density on a bond between two like atoms of a non-metal or metalloid to those atoms.", "The values leave out spin–orbit coupling.", "The remaining notes are on the crystal's structure and ground state.", "The magnetic orders were compared without spin–orbit coupling, which is strong on Ru, and can change which is lowest.", "r²SCAN can choose the wrong magnetic order, or give one to a crystal that really has none."], "caution": "The crystal's structure or ground state is in some doubt; see the notes after the results.", "values": {"mean_charges_e": {"Tl": 1.73, "Mn": 2.0, "Ru": 2.15, "O": -0.98}, "mean_basin_volumes_Å3": {"Tl": 15.7, "Mn": 6.6, "Ru": 9.8, "O": 12.0}}, "structure": {"cell": {"a": 5.04, "c": 4.729}, "sites": [["Tl", "1a", 0, 0, 0], ["Mn", "1d", "1/3", "2/3", 0.5], ["Ru", "1f", "2/3", "1/3", 0.5], ["O", "6l", 0.0074, 0.3721, 0.2786]], "relaxed_in": "r²SCAN", "starting_structure": "a calculated one from the Alexandria database"}, "ground_state": {"method": "r²SCAN", "program": "our DFT code", "energy_above_hull_meV_per_atom": 0, "magnetic_order": "antiferromagnetic"}, "notes_on_the_results": {"notes": ["The remaining notes are on the crystal's structure and ground state.", "In its magnetic order, a distortion shifts atoms by up to 0.01 Å, which is averaged out in the structure that is given.", "Without a U, the gap in r²SCAN of a compound with moments on an open d shell can be several times too narrow."]}, "run_times": {"this_property": ["Our DFT code, r²SCAN single point with Bader charges (18 atoms, 180 k-points, spin-polarised): 35 s on 16 vCPUs (Intel Xeon)."]}}